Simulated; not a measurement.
{"formula": "C16H16NO2Ru", "space_group": "P-1", "property": "electric field gradients and quadrupole couplings", "method": {"name": "r²SCAN+rVV10", "program": "dft", "known_error": "In our tests on 74 crystals, 83 quadrupole couplings of various elements lay typically 10% from the measured ones, and within 25% four times in five, though small ones can be far off."}, "notes": ["The gradients are for atoms at rest. Vzz is the tensor's principal value of largest size. A coupling is the size of eQVzz/h, for the isotope's tabulated quadrupole moment Q (Stone, IAEA, INDC(NDS)-0833, 2021). A site's number counts its element's sites in the structure's order.", "Our tests had no ²H, and no ¹⁴N in a molecule. Where water or a CH₃, NH₃ or NH₄ group turns, a measured coupling is an average, and can be far smaller.", "The remaining notes are on the crystal's structure and ground state.", "In a crystal of molecules, the gap in r²SCAN+rVV10 was typically 35 to 45% narrower than by G₀W₀ in our tests."], "caution": "Some of these results are doubtful; see the notes after them.", "values": {"sites": {"N": {"Vzz_1e21_V_per_m2": -9.58, "asymmetry": 0.29, "Vzz_axis": "at 59° to its shortest bond (to C)", "isotope": "14N", "quadrupole_coupling_size_MHz": 4.74, "highest_NQR_line_MHz": 3.9}, "H1": {"Vzz_1e21_V_per_m2": 2.67, "asymmetry": 0.07, "isotope": "2H", "quadrupole_coupling_size_MHz": 0.184, "highest_NQR_line_MHz": 0.141}, "H2": {"Vzz_1e21_V_per_m2": 2.79, "asymmetry": 0.03, "isotope": "2H", "quadrupole_coupling_size_MHz": 0.193, "highest_NQR_line_MHz": 0.146}, "H3": {"Vzz_1e21_V_per_m2": 2.82, "asymmetry": 0.03, "isotope": "2H", "quadrupole_coupling_size_MHz": 0.195, "highest_NQR_line_MHz": 0.148}, "H4": {"Vzz_1e21_V_per_m2": 2.77, "asymmetry": 0.04, "isotope": "2H", "quadrupole_coupling_size_MHz": 0.191, "highest_NQR_line_MHz": 0.145}, "H5": {"Vzz_1e21_V_per_m2": 2.79, "asymmetry": 0.02, "isotope": "2H", "quadrupole_coupling_size_MHz": 0.193, "highest_NQR_line_MHz": 0.145}, "H6": {"Vzz_1e21_V_per_m2": 2.83, "asymmetry": 0.08, "isotope": "2H", "quadrupole_coupling_size_MHz": 0.195, "highest_NQR_line_MHz": 0.15}, "H7": {"Vzz_1e21_V_per_m2": 2.8, "asymmetry": 0.03, "isotope": "2H", "quadrupole_coupling_size_MHz": 0.193, "highest_NQR_line_MHz": 0.146}, "H8": {"Vzz_1e21_V_per_m2": 2.91, "asymmetry": 0.06, "isotope": "2H", "quadrupole_coupling_size_MHz": 0.201, "highest_NQR_line_MHz": 0.154}, "H9": {"Vzz_1e21_V_per_m2": 2.74, "asymmetry": 0.03, "isotope": "2H", "quadrupole_coupling_size_MHz": 0.189, "highest_NQR_line_MHz": 0.143}, "H10": {"Vzz_1e21_V_per_m2": 2.94, "asymmetry": 0.06, "isotope": "2H", "quadrupole_coupling_size_MHz": 0.203, "highest_NQR_line_MHz": 0.155}, "H11": {"Vzz_1e21_V_per_m2": 2.77, "asymmetry": 0.03, "isotope": "2H", "quadrupole_coupling_size_MHz": 0.191, "highest_NQR_line_MHz": 0.145}, "H12": {"Vzz_1e21_V_per_m2": 2.71, "asymmetry": 0.04, "isotope": "2H", "quadrupole_coupling_size_MHz": 0.187, "highest_NQR_line_MHz": 0.142}, "H13": {"Vzz_1e21_V_per_m2": 2.88, "asymmetry": 0.05, "isotope": "2H", "quadrupole_coupling_size_MHz": 0.199, "highest_NQR_line_MHz": 0.152}, "H14": {"Vzz_1e21_V_per_m2": 2.87, "asymmetry": 0.04, "isotope": "2H", "quadrupole_coupling_size_MHz": 0.198, "highest_NQR_line_MHz": 0.151}, "H15": {"Vzz_1e21_V_per_m2": 2.84, "asymmetry": 0.06, "isotope": "2H", "quadrupole_coupling_size_MHz": 0.196, "highest_NQR_line_MHz": 0.15}, "H16": {"Vzz_1e21_V_per_m2": 2.95, "asymmetry": 0.05, "isotope": "2H", "quadrupole_coupling_size_MHz": 0.204, "highest_NQR_line_MHz": 0.156}, "Ru": {"Vzz_1e21_V_per_m2": 10.9, "asymmetry": 0.76, "isotope": "101Ru", "quadrupole_coupling_size_MHz": 121, "highest_NQR_line_MHz": 33.3}, "C1": {"Vzz_1e21_V_per_m2": 0.71, "asymmetry": 0.1}, "C2": {"Vzz_1e21_V_per_m2": -5.91, "asymmetry": 0.13}, "C3": {"Vzz_1e21_V_per_m2": 3.14, "asymmetry": 0.42}, "C4": {"Vzz_1e21_V_per_m2": 4.35, "asymmetry": 0.98}, "C5": {"Vzz_1e21_V_per_m2": 0.71, "asymmetry": 0.91}, "C6": {"Vzz_1e21_V_per_m2": 0.68, "asymmetry": 0.24}, "C7": {"Vzz_1e21_V_per_m2": 3.02, "asymmetry": 0.53}, "C8": {"Vzz_1e21_V_per_m2": 2.71, "asymmetry": 0.25}, "C9": {"Vzz_1e21_V_per_m2": 2.47, "asymmetry": 0.2}, "C10": {"Vzz_1e21_V_per_m2": -0.98, "asymmetry": 0.66}, "C11": {"Vzz_1e21_V_per_m2": 3.01, "asymmetry": 0.51}, "C12": {"Vzz_1e21_V_per_m2": 2.77, "asymmetry": 0.23}, "C13": {"Vzz_1e21_V_per_m2": 2.8, "asymmetry": 0.26}, "C14": {"Vzz_1e21_V_per_m2": 2.62, "asymmetry": 0.19}, "C15": {"Vzz_1e21_V_per_m2": 2.83, "asymmetry": 0.1}, "C16": {"Vzz_1e21_V_per_m2": 3.69, "asymmetry": 0.11}, "O1": {"Vzz_1e21_V_per_m2": -1.41, "asymmetry": 0.24, "isotope": "17O", "quadrupole_coupling_size_MHz": 0.871, "highest_NQR_line_MHz": 0.258}, "O2": {"Vzz_1e21_V_per_m2": -7.66, "asymmetry": 0.25, "isotope": "17O", "quadrupole_coupling_size_MHz": 4.74, "highest_NQR_line_MHz": 1.41}}}, "structure": {"cell": {"a": 7.604, "b": 8.421, "c": 11.966, "alpha": 104.91, "beta": 101.6, "gamma": 108.55}, "sites": [["N", "2i", 0.2121, 0.2925, 0.3702], ["H", "2i", 0.0032, 0.6166, 0.7259], ["H", "2i", 0.0529, 0.5842, 0.4464], ["H", "2i", 0.0621, 0.7978, 0.5199], ["H", "2i", 0.1421, 0.7579, 0.3896], ["H", "2i", 0.0699, 0.1223, 0.7114], ["H", "2i", 0.1251, 0.1904, 0.183], ["H", "2i", 0.1641, 0.0799, 0.5886], ["H", "2i", 0.2083, 0.8709, 0.9447], ["H", "2i", 0.3124, 0.539, 0.5742], ["H", "2i", 0.3273, 0.0108, 0.1706], ["H", "2i", 0.3261, 0.2092, 0.7364], ["H", "2i", 0.4713, 0.4666, 0.6571], ["H", "2i", 0.4934, 0.497, 0.8836], ["H", "2i", 0.4639, 0.9811, 0.6353], ["H", "2i", 0.4677, 0.7891, 0.4385], ["H", "2i", 0.513, 0.7979, 0.0423], ["Ru", "2i", 0.1268, 0.4892, 0.935], ["C", "2i", 0.0339, 0.7009, 0.4313], ["C", "2i", 0.1171, 0.2733, 0.9479], ["C", "2i", 0.1328, 0.6231, 0.7878], ["C", "2i", 0.1669, 0.5914, 0.1161], ["C", "2i", 0.171, 0.3464, 0.6502], ["C", "2i", 0.1843, 0.18, 0.674], ["C", "2i", 0.2159, 0.1905, 0.2656], ["C", "2i", 0.2216, 0.4979, 0.767], ["C", "2i", 0.2413, 0.7579, 0.904], ["C", "2i", 0.3282, 0.422, 0.5908], ["C", "2i", 0.3236, 0.2977, 0.4744], ["C", "2i", 0.3288, 0.0894, 0.2583], ["C", "2i", 0.3903, 0.5597, 0.8723], ["C", "2i", 0.4034, 0.7207, 0.9549], ["C", "2i", 0.4404, 0.1988, 0.4753], ["C", "2i", 0.4436, 0.0938, 0.366], ["O", "2i", 0.1198, 0.141, 0.9584], ["O", "2i", 0.3, 0.6625, 0.2068]], "relaxed_in": "r²SCAN+rVV10", "starting_structure": "a measured one from the Crystallography Open Database"}, "ground_state": {"method": "r²SCAN+rVV10", "program": "dft", "energy_above_hull_meV_per_atom": 169, "magnetic_order": "none"}, "notes_on_the_results": {"notes": ["By Löwdin's projections, N's p orbital along the axis of Vzz holds 1.61 electrons, and the two across it 1.15 each on average. These counts move charge from anions to cations, so they compare only between sites with like neighbours, and to about 0.03 electron. In our tests such counts followed large changes of a gradient, but not always those of about 10%.", "Where the asymmetry is near 1, Vzz's sign and axis say little.", "The remaining notes are on the crystal's structure and ground state.", "Its volume ends 7% smaller than in the measured structure from which it began. The calculation leaves out thermal and zero-point expansion."]}, "run_times": {"this_property": ["r²SCAN+rVV10 single point with electric field gradients (72 atoms, 60 k-points): 32 s on 16 vCPUs (Intel Xeon).", "r²SCAN+rVV10 single point (72 atoms, 60 k-points): 90 s on 16 vCPUs (Intel Xeon).", "Together these used 33 vCPU-minutes."]}}